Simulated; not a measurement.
{"formula": "Ag3PTe4", "space_group": "Pmn2_1", "property": "Bader charges", "method": {"name": "r²SCAN+rVV10, with Bader's analysis of the density", "program": "our DFT code", "known_error": "In our tests on over 100 crystals, our DFT code's and VASP's mean charges of an element differed by 0.01 e in the median, and by about 0.3 e at most, in perchlorates, where our DFT code's match a calculation with all the electrons."}, "notes": ["A Bader charge is not an oxidation state: in a salt it's usually smaller, and in an alloy it also counts how the atoms share the space.", "Our own script averages the atoms' charges, and gives any maximum of the density on a bond between two like atoms of a non-metal or metalloid to those atoms.", "The values leave out spin–orbit coupling.", "The remaining notes are on the crystal's structure and ground state.", "The ground state's two gaps alone don't show whether spin–orbit coupling has inverted the bands.", "r²SCAN+rVV10 puts Cu's and Ag's filled d levels too high, so such a compound's gap is typically 0.6 to 1.1 eV too narrow, and can close.", "With spin–orbit coupling a gap in r²SCAN+rVV10 is usually too narrow, unless the bands are inverted, so it needn't be nearer the real one than the gap without."], "structure": {"cell": {"a": 8.651, "b": 7.583, "c": 7.243}, "sites": [["Ag", "2a", 0, 0.1494, 0], ["Ag", "4b", 0.2335, 0.3052, 0.4507], ["P", "2a", 0, 0.819, 0.4723], ["Te", "2a", 0, 0.1173, 0.6102], ["Te", "2a", 0, 0.8065, 0.1286], ["Te", "4b", 0.2344, 0.6547, 0.5783]], "relaxed_in": "r²SCAN+rVV10", "starting_structure": "a calculated one from the Open Quantum Materials Database"}, "values": {"mean_charges_e": {"Ag": 0.14, "P": -0.19, "Te": -0.06}, "mean_basin_volumes_Å3": {"Ag": 24.7, "P": 21.0, "Te": 35.6}}, "ground_state": {"method": "r²SCAN+rVV10", "program": "our DFT code", "energy_above_hull_meV_per_atom": 83, "magnetic_order": "none"}, "run_times": {"this_property": ["Our DFT code, r²SCAN+rVV10 single point with Bader charges (16 atoms, 96 k-points): 29 s on 16 vCPUs (AMD EPYC)."]}}